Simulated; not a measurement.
{"formula": "CaZn3Ga2", "space_group": "C2/m", "property": "relaxed structure and formation energy", "method": {"name": "r²SCAN", "program": "dft", "known_error": "On alloys and other crystals with few anions or none in our tests, it missed measured formation enthalpies by 0.05 eV per atom and volumes by 1.5% on average. Its competing phases and elements may have used any of our builds. Put on one zero, their energies agreed within 0.13 meV per atom in nine of ten, but about one magnetic run in fifty ended in another state."}, "notes": ["A learned potential took the relaxation's first steps, and DFT finished it. No distortion of lower symmetry was looked for, except any that an order of spins or orbitals brings, so the crystal may be unstable against one.", "The hull is built from a list of measured and predicted phases of these elements, in the same method. Most of those were relaxed by a learned potential and then loosely by DFT, which in a few left the potential's cell as it was.", "The states at the Fermi level are averaged over about 0.1 eV.", "A label such as Zn1 counts that element's sites, in the structure's order.", "The formation energy is relative to fcc Ca, hcp Zn and α-Ga.", "Our list of phases has no other structure of this formula, so none was compared."], "values": {"formation_energy_eV_per_atom": -0.291, "energy_above_hull_meV_per_atom": 68, "cohesive_energy_eV_per_atom": 2.32, "band_gap_eV": 0.0, "states_at_fermi_level_per_eV_per_atom": 0.28, "unenhanced_sommerfeld_coefficient_mJ_per_K2_per_mol_of_atoms": 0.65, "density_g_per_cm3": 5.65, "volume_Å3_per_atom": 18.4, "magnetic_order": "none", "dimensions_of_bonding": 3, "is_polar": false, "nearest_neighbours_Å": {"Ga–Ga": 2.44, "Zn–Ga": 2.5, "Ca–Ga": 3.08}, "neighbours": {"Ca": "7 Ga at 3.08 to 3.26 Å and 8 Zn at 3.43 to 3.60 Å", "Zn1": "3 Ga (2 at 2.52 and 1 at 2.67 Å), 7 Zn at 2.62 to 2.95 Å and 2 Ca at 3.46 and 3.48 Å [1 more Ga at 3.43 Å]", "Zn2": "4 Ga (2 at 2.55 and 2 at 2.74 Å), 5 Zn (1 at 2.65, 2 at 2.76 and 2 at 2.91 Å) and 3 Ca (2 at 3.43 and 1 at 3.54 Å)", "Zn3": "3 Ga (1 at 2.50 and 2 at 2.53 Å), 6 Zn at 2.65 to 3.11 Å and 3 Ca (2 at 3.43 and 1 at 3.60 Å)", "Ga1": "6 Zn at 2.53 to 2.74 Å and 3 Ca (2 at 3.08 and 1 at 3.21 Å)", "Ga2": "1 Ga at 2.44 Å, 4 Zn (1 at 2.50, 2 at 2.52 and 1 at 2.55 Å) and 4 Ca (2 at 3.16 and 2 at 3.26 Å)"}, "lowest_mixture_of_other_formulas": [{"formula": "CaZn2Ga2", "space_group": "I4/mmm", "share_of_atoms": 0.548, "formation_energy_eV_per_atom": -0.409, "structure_is_from": "Alexandria"}, {"formula": "Ca4Zn51", "space_group": "R-3", "share_of_atoms": 0.262, "formation_energy_eV_per_atom": -0.196, "structure_is_from": "the Materials Project"}, {"formula": "CaZnGa3", "space_group": "I-4m2", "share_of_atoms": 0.191, "formation_energy_eV_per_atom": -0.438, "structure_is_from": "Alexandria"}], "energy_above_that_mixture_meV_per_atom": 68}, "structure": {"cell": {"a": 15.46, "b": 4.064, "c": 7.705, "beta": 114.16}, "sites": [["Ca", "4i", 0.1504, 0, 0.0693], ["Zn", "4i", 0.0385, 0, 0.3769], ["Zn", "4i", 0.316, 0, 0.55], ["Zn", "4i", 0.4047, 0, 0.3201], ["Ga", "4i", 0.1958, 0, 0.6977], ["Ga", "4i", 0.4785, 0, 0.8287]], "relaxed_in": "r²SCAN", "before_relaxation": {"source": "a calculated one from the Alexandria database", "space_group": "C2/m", "cell": {"a": 15.543, "b": 4.127, "c": 7.835, "beta": 114.45}, "sites": [["Ca", "4i", 0.1493, 0, 0.0674], ["Zn", "4i", 0.039, 0, 0.3776], ["Zn", "4i", 0.3152, 0, 0.5472], ["Zn", "4i", 0.4031, 0, 0.3134], ["Ga", "4i", 0.1973, 0, 0.7044], ["Ga", "4i", 0.4778, 0, 0.829]]}}, "notes_on_the_results": {"notes": ["No lower state came from starting with parallel spins."]}, "run_times": {"relaxation_and_ground_state": ["The learned potential PET-MAD, first guess at the structure, which DFT may not use (12 atoms): 17 s on 4 vCPUs (Intel Xeon).", "r²SCAN single point, 2 runs (12 atoms): 17 s (48 k-points, spin-polarised) and 18 s (160 k-points, light settings) on 4 vCPUs (AMD EPYC).", "r²SCAN single point, 3 runs (12 atoms): from 9 s (160 k-points, spin-polarised, light settings) to 15 s (432 k-points) on 16 vCPUs (AMD EPYC), summing to 34 s.", "r²SCAN relaxation, 2 runs (12 atoms): 15 s (200 k-points, 5 steps) and 30 s (432 k-points, 6 steps) on 16 vCPUs (AMD EPYC).", "r²SCAN single point with band energies (12 atoms, 200 k-points, bands at 282 k-points): 12 s on 16 vCPUs (AMD EPYC).", "Together these used 28 vCPU-minutes."]}}